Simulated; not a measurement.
{"formula": "LiLaPdSn", "space_group": "F-43m", "property": "orbital make-up of the electronic states", "method": {"name": "r²SCAN, with Löwdin's projections of the states", "program": "our DFT code", "known_error": "In our tests on 61 crystals, our DFT code and VASP agreed within 0.05 eV on a centre and 1 point on a share nine times in ten, but another choice of orbitals often changes a share by 10 to 60% of itself, and typically moves a centre by 0.1 eV, or by 0.3 for an early metal's d and 0.7 for a metal's p."}, "notes": ["Our DFT code projects the states on free atoms' orbitals, made orthogonal by Löwdin's method, and our own script averages over energy, so counts and shares are approximate.", "A shell's centre is the mean energy of the middle 80% of its filled states, over all its element's atoms, and its marks are the means around their 10% and 90% points. Its count includes its share of the bonds, so a formally empty shell has one too.", "Energies are from the valence-band top, and states are counted down to −12 eV, or −17 for La 5d, Sn 5s and Sn 5p. A shell may have gaps between its marks, so its centre is a mean and needn't be a level. Weight in a distant band can pull a mark far out, and the centre too.", "The shares of the highest filled and the lowest empty state are means over any states that are degenerate with them. Those within 0.3 eV can differ, since a flatter band nearby can outweigh that state.", "The rest of the states lies in shells that aren't named, such as most elements' outer s, or in no orbital, as between the atoms. Most metals' empty p shells aren't projected on, so their neighbours' counts and shares take in part of that weight.", "The d shell of La is wide enough to take in part of the neighbours' states, so its weight in the filled states can be too high.", "The f shell of La is empty in the free atom, so its count is mixed in from other states, and its weight in the filled states depends much on the projection.", "r²SCAN puts the empty f levels of La too low, so their share of the lowest empty states can be too high.", "These states are calculated without spin–orbit coupling, which would split Sn 5p.", "The remaining notes are on the crystal's structure and ground state.", "In an intermetallic compound, boride, carbide or silicide of a transition metal, the gap in r²SCAN can be too wide as well as too narrow."], "structure": {"cell": {"a": 6.961}, "sites": [["Li", "4a", 0, 0, 0], ["La", "4c", 0.25, 0.25, 0.25], ["Pd", "4b", 0.5, 0.5, 0.5], ["Sn", "4d", 0.75, 0.75, 0.75]], "relaxed_in": "r²SCAN", "starting_structure": "a calculated one from the Open Quantum Materials Database"}, "values": {"filled_shells": {"La 5d": {"electrons_per_atom": 2.5, "centre_eV": -2.0, "lower_mark_eV": -5.4, "upper_mark_eV": -0.5}, "La 4f": {"electrons_per_atom": 0.2, "centre_eV": -2.08, "lower_mark_eV": -3.9, "upper_mark_eV": -0.6}, "Pd 4d": {"electrons_per_atom": 9.2, "centre_eV": -3.03, "lower_mark_eV": -3.7, "upper_mark_eV": -1.9}, "Sn 5s": {"electrons_per_atom": 1.4, "centre_eV": -7.34, "lower_mark_eV": -7.8, "upper_mark_eV": -4.3}, "Sn 5p": {"electrons_per_atom": 3.2, "centre_eV": -2.03, "lower_mark_eV": -3.8, "upper_mark_eV": -0.7}}, "shares_within_0.3_eV_of_the_valence_band_top_percent": {"La 5d": 67, "Sn 5p": 19, "Pd 4d": 5, "La 4f": 2, "the rest": 7}, "shares_within_0.3_eV_of_the_conduction_band_bottom_percent": {"La 5d": 45, "Pd 4d": 21, "Sn 5p": 16, "La 4f": 4, "Sn 5s": 1, "the rest": 13}, "shares_of_the_highest_filled_state_percent": {"La 5d": 80, "Sn 5p": 10, "La 4f": 2, "the rest": 7}, "shares_of_the_lowest_empty_state_percent": {"La 5d": 45, "Pd 4d": 24, "Sn 5p": 12, "La 4f": 3, "Sn 5s": 1, "the rest": 14}}, "ground_state": {"method": "r²SCAN", "program": "our DFT code", "energy_above_hull_meV_per_atom": 0, "magnetic_order": "none"}, "run_times": {"this_property": ["Our DFT code, r²SCAN single point with density of states (4 atoms, 7×7×7 k-mesh, 14×14×14 k-mesh for the density of states): 8 s on 4 vCPUs (AMD EPYC)."]}}